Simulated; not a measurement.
{"material": "amorphous Zn₀.₆Dy₀.₄O₀.₈₇N₀.₂₂ on Ge", "family": "amorphous insulators on silicon, germanium and other cubic channels", "design": {"channel": "Ge", "host": "Zn", "guest": "Dy", "share": 0.4, "nitrogen": 0.2}, "what": "one cell of amorphous Zn₀.₆Dy₀.₄O₀.₈₇N₀.₂₂", "formula": "Dy22Zn33N12O48", "method": "Quenched from the melt with the learned potential PET-MAD, which also gave the vibrations, and relaxed with its cell in r²SCAN (our DFT code). The gap with vibrations is from one snapshot, so its difference from the gap at rest is noisy. A gap is at Γ. It passes over one filled level for every 20 anions, and up to as many empty ones that are spread over fewer than ten atoms. The optical permittivity is from r²SCAN in VASP.", "check_against_measurements": {"summary": "This method failed its check, against internal photoemission from one group on 12 channels and photoemission from seven groups on silicon. Between channels, a change in the insulator's conduction edge over the channel's valence edge was 0.68 eV off (root mean square), where 0.5 was allowed and predicting no change gives 0.70. A change of insulator was 0.69 eV off for electrons, against 0.64, and 0.87 for holes, against 0.92. Without silica, both were about twice as far off as predicting no change. Against internal photoemission, the conduction edges of insulators other than silica lay 0.5 eV too low on silicon, on average, and 0.5 eV too high on germanium. Barriers for holes were 0.7 eV too high on average, and Al₂O₃'s and HfO₂'s on silicon 0.9 to 2.3 eV too high. Nine of the alloy channels weren't compared, SiGe among them. The channel's gap, which the barrier for electrons subtracts, is unchecked, as are the density, the permittivity and the bonds.", "properties": {}}, "known_limit": "Where our DFT code holds a lanthanide's 4f shell in the core, it uses pslibrary's PAW files with an added f projector. That projector was set by agreement with VASP, so a repeat in VASP isn't wholly independent.", "caveats": ["The learned potential treated Dy as Y. DFT has Dy with its 4f shell in the core, so the edges leave out any 4f levels.", "By our own rule, a cell is partly crystallised if its cations' strongest Bragg peak is over half a perfect crystal's. Glassy ones have 0.15 to 0.4 of it, and some lie between.", "The hybrid's gaps of these glasses can miss those of real films by about 2 eV either way. Silica's is 9.9 eV against a measured 8.9 (Afanas'ev and Stesmans, 2000)."], "quench_ps": 14.4, "partly_crystallised": false, "density_g_cm3": 6.899, "optical_permittivity_zz": 4.452, "gap_ev": {"r2scan": 1.99, "hse06": 2.924, "dielectric_dependent_pbe0": 3.44, "dielectric_dependent_pbe0_with_vibrations": 3.211}, "cations": {"Dy": {"anions_around": 6.0, "median_bond_angstrom": 2.296}, "Zn": {"anions_around": 3.545, "median_bond_angstrom": 1.975}}, "largest_force_left_ev_angstrom": 0.172, "structure_from_learned_potential": {"lattice_angstrom": [[11.774, 0.0, 0.0], [0.0, 11.774, 0.0], [0.0, 0.0, 11.774]], "sites_fractional": [["N", 0.3838, 0.1541, 0.8292], ["Zn", 0.7238, 0.9488, 0.3033], ["Zn", 0.1506, 0.6682, 0.0486], ["O", 0.483, 0.8875, 0.856], ["Zn", 0.1681, 0.8706, 0.2588], ["N", 0.8803, 0.7006, 0.5102], ["Zn", 0.307, 0.1868, 0.2405], ["Dy", 0.6763, 0.5757, 0.8833], ["O", 0.8111, 0.5931, 0.1771], ["O", 0.1597, 0.3675, 0.8019], ["N", 0.8073, 0.9939, 0.4486], ["O", 0.4216, 0.8442, 0.0995], ["O", 0.672, 0.8338, 0.6435], ["O", 0.3091, 0.5642, 0.6477], ["O", 0.1894, 0.7252, 0.1942], ["Zn", 0.6761, 0.3622, 0.5169], ["Zn", 0.3853, 0.5939, 0.9469], ["O", 0.996, 0.7415, 0.0145], ["Zn", 0.1031, 0.303, 0.2452], ["Zn", 0.7047, 0.1053, 0.8774], ["Dy", 0.9145, 0.3513, 0.4073], ["Dy", 0.0773, 0.8835, 0.9268], ["Zn", 0.0282, 0.9735, 0.6888], ["Zn", 0.2813, 0.9531, 0.6301], ["Dy", 0.3689, 0.685, 0.1961], ["Zn", 0.958, 0.6935, 0.6514], ["Dy", 0.8593, 0.1514, 0.6291], ["Dy", 0.6259, 0.0067, 0.5469], ["Dy", 0.3876, 0.9959, 0.3865], ["Zn", 0.3058, 0.2878, 0.7713], ["N", 0.2993, 0.2689, 0.0914], ["O", 0.3548, 0.8085, 0.361], ["Zn", 0.0206, 0.6969, 0.4245], ["O", 0.5216, 0.3674, 0.262], ["N", 0.7982, 0.2078, 0.9626], ["Dy", 0.2098, 0.4077, 0.9847], ["O", 0.7605, 0.734, 0.9405], ["O", 0.3269, 0.5243, 0.0949], ["O", 0.9716, 0.8094, 0.7802], ["Zn", 0.8044, 0.3435, 0.8726], ["O", 0.0345, 0.4557, 0.2861], ["Dy", 0.512, 0.5029, 0.392], ["N", 0.6484, 0.1104, 0.7189], ["O", 0.518, 0.1442, 0.4568], ["Dy", 0.4612, 0.4792, 0.7077], ["N", 0.9687, 0.9975, 0.0455], ["N", 0.1991, 0.0322, 0.2457], ["O", 0.8181, 0.3464, 0.2286], ["Zn", 0.2253, 0.685, 0.7574], ["Dy", 0.9533, 0.6188, 0.8776], ["Dy", 0.1159, 0.114, 0.0826], ["Dy", 0.5923, 0.829, 0.0152], ["O", 0.8379, 0.4853, 0.9468], ["O", 0.892, 0.292, 0.7407], ["O", 0.337, 0.5554, 0.3467], ["Zn", 0.8543, 0.7597, 0.0884], ["O", 0.3695, 0.4386, 0.8644], ["Dy", 0.7886, 0.8554, 0.7964], ["Zn", 0.2392, 0.0738, 0.8455], ["O", 0.4585, 0.96, 0.6188], ["O", 0.5686, 0.6241, 0.7352], ["Zn", 0.5228, 0.7728, 0.391], ["Zn", 0.4215, 0.2432, 0.5358], ["N", 0.7097, 0.5021, 0.4404], ["Zn", 0.8085, 0.982, 0.0889], ["Zn", 0.4916, 0.0419, 0.7701], ["Dy", 0.5822, 0.1885, 0.2841], ["Zn", 0.7488, 0.4896, 0.2864], ["O", 0.2896, 0.3075, 0.6053], ["O", 0.2367, 0.9799, 0.9937], ["O", 0.042, 0.3459, 0.5407], ["O", 0.0707, 0.5272, 0.0051], ["Zn", 0.0341, 0.2706, 0.8034], ["O", 0.5176, 0.3826, 0.5535], ["Dy", 0.2994, 0.6804, 0.4916], ["O", 0.0556, 0.299, 0.0905], ["Zn", 0.3433, 0.8465, 0.944], ["O", 0.7098, 0.9572, 0.94], ["O", 0.0218, 0.0774, 0.5582], ["Zn", 0.3959, 0.3883, 0.1627], ["O", 0.7795, 0.2474, 0.4946], ["O", 0.5052, 0.6671, 0.5179], ["O", 0.5489, 0.6534, 0.2747], ["Zn", 0.6929, 0.6991, 0.2242], ["O", 0.0916, 0.1455, 0.8874], ["Zn", 0.8413, 0.8481, 0.4882], ["O", 0.7288, 0.0958, 0.2032], ["N", 0.255, 0.7092, 0.9176], ["Dy", 0.9362, 0.4551, 0.1155], ["O", 0.0727, 0.6044, 0.7297], ["Zn", 0.6238, 0.2613, 0.7449], ["O", 0.2703, 0.0639, 0.514], ["O", 0.8883, 0.0222, 0.767], ["O", 0.0555, 0.8485, 0.3797], ["O", 0.0139, 0.2031, 0.3488], ["O", 0.8098, 0.6325, 0.742], ["Dy", 0.1606, 0.2097, 0.4901], ["Dy", 0.7078, 0.6418, 0.5847], ["Zn", 0.1855, 0.4916, 0.3436], ["Dy", 0.4849, 0.7882, 0.6935], ["O", 0.2986, 0.789, 0.6431], ["Dy", 0.1497, 0.4649, 0.6326], ["O", 0.573, 0.9235, 0.3864], ["N", 0.4417, 0.0904, 0.2261], ["Zn", 0.3422, 0.9853, 0.1415], ["O", 0.6341, 0.4038, 0.7956], ["O", 0.1722, 0.9523, 0.7578], ["Zn", 0.7952, 0.2236, 0.1219], ["Zn", 0.9231, 0.101, 0.9219], ["Dy", 0.9885, 0.02, 0.3787], ["O", 0.2378, 0.3074, 0.343], ["N", 0.7343, 0.8457, 0.1699], ["Zn", 0.3825, 0.198, 0.981], ["O", 0.5358, 0.6491, 0.9862], ["O", 0.1348, 0.5901, 0.4761]]}, "structure_after_r2scan": {"lattice_angstrom": [[11.403, 0.299, 0.056], [0.299, 12.134, -0.149], [0.056, -0.149, 11.61]], "sites_fractional": [["N", 0.3581, 0.1647, 0.8643], ["Zn", 0.7197, 0.9579, 0.3071], ["Zn", 0.1518, 0.6522, 0.0504], ["O", 0.4798, 0.8762, 0.868], ["Zn", 0.1881, 0.8151, 0.2673], ["N", 0.866, 0.7178, 0.5068], ["Zn", 0.3836, 0.1982, 0.2479], ["Dy", 0.6629, 0.589, 0.8934], ["O", 0.8568, 0.5945, 0.2231], ["O", 0.1396, 0.3724, 0.7925], ["N", 0.7852, 0.0089, 0.4568], ["O", 0.4, 0.8278, 0.1011], ["O", 0.6554, 0.8406, 0.6456], ["O", 0.3019, 0.5671, 0.6361], ["O", 0.1943, 0.6697, 0.2085], ["Zn", 0.7858, 0.3938, 0.5791], ["Zn", 0.3734, 0.581, 0.9361], ["O", 0.0024, 0.7457, 0.0235], ["Zn", 0.1715, 0.3012, 0.2364], ["Zn", 0.7195, 0.1042, 0.853], ["Dy", 0.9432, 0.3159, 0.3717], ["Dy", 0.0741, 0.8848, 0.9259], ["Zn", 0.0167, 0.0244, 0.7175], ["Zn", 0.259, 0.9441, 0.6255], ["Dy", 0.4006, 0.6612, 0.1804], ["Zn", 0.9417, 0.7034, 0.6588], ["Dy", 0.8337, 0.135, 0.5978], ["Dy", 0.5917, 0.0085, 0.5503], ["Dy", 0.3834, 0.9822, 0.3443], ["Zn", 0.3051, 0.2895, 0.7752], ["N", 0.2969, 0.2835, 0.1219], ["O", 0.3613, 0.7928, 0.3429], ["Zn", 0.0199, 0.6902, 0.4447], ["O", 0.5351, 0.3512, 0.2708], ["N", 0.7817, 0.2244, 0.944], ["Dy", 0.2054, 0.3897, 0.9805], ["O", 0.7425, 0.744, 0.9543], ["O", 0.3291, 0.5143, 0.0836], ["O", 0.9565, 0.8008, 0.7986], ["Zn", 0.7874, 0.3605, 0.8653], ["O", 0.0614, 0.427, 0.2694], ["Dy", 0.5443, 0.4968, 0.3917], ["N", 0.6249, 0.1278, 0.7079], ["O", 0.5134, 0.1389, 0.434], ["Dy", 0.4604, 0.4847, 0.6964], ["N", 0.9558, 0.0143, 0.0299], ["N", 0.1815, 0.9695, 0.2468], ["O", 0.8193, 0.3247, 0.2254], ["Zn", 0.2144, 0.6803, 0.7471], ["Dy", 0.9512, 0.6222, 0.8855], ["Dy", 0.0887, 0.099, 0.1307], ["Dy", 0.5848, 0.8485, 0.031], ["O", 0.8286, 0.4937, 0.9532], ["O", 0.8452, 0.3092, 0.7033], ["O", 0.3596, 0.5433, 0.3348], ["Zn", 0.8645, 0.7966, 0.0904], ["O", 0.3582, 0.4396, 0.8492], ["Dy", 0.7724, 0.8603, 0.8031], ["Zn", 0.2131, 0.0897, 0.8524], ["O", 0.4297, 0.9734, 0.6424], ["O", 0.5519, 0.6345, 0.7448], ["Zn", 0.5288, 0.7615, 0.3881], ["Zn", 0.4221, 0.2747, 0.491], ["N", 0.7341, 0.5045, 0.4798], ["Zn", 0.7952, 0.0021, 0.0799], ["Zn", 0.4708, 0.075, 0.7737], ["Dy", 0.6572, 0.2202, 0.3342], ["Zn", 0.832, 0.5746, 0.3796], ["O", 0.2942, 0.3037, 0.612], ["O", 0.2013, 0.006, 0.997], ["O", 0.04, 0.3358, 0.5421], ["O", 0.0674, 0.5188, 0.0099], ["Zn", 0.0131, 0.2918, 0.7325], ["O", 0.5174, 0.3916, 0.541], ["Dy", 0.2933, 0.6788, 0.4791], ["O", 0.0451, 0.2771, 0.062], ["Zn", 0.3509, 0.8112, 0.9391], ["O", 0.692, 0.9725, 0.9433], ["O", 0.0209, 0.0941, 0.564], ["Zn", 0.4006, 0.3992, 0.1779], ["O", 0.7872, 0.2586, 0.4664], ["O", 0.5059, 0.6649, 0.5172], ["O", 0.578, 0.6448, 0.2725], ["Zn", 0.7218, 0.6978, 0.217], ["O", 0.0523, 0.1577, 0.8142], ["Zn", 0.8229, 0.8656, 0.493], ["O", 0.7243, 0.1048, 0.2029], ["N", 0.2394, 0.7051, 0.9114], ["Dy", 0.9301, 0.4383, 0.1149], ["O", 0.0604, 0.6025, 0.7217], ["Zn", 0.614, 0.2755, 0.7429], ["O", 0.2422, 0.0246, 0.4829], ["O", 0.8504, 0.0132, 0.7408], ["O", 0.118, 0.8107, 0.4303], ["O", 0.0653, 0.179, 0.3266], ["O", 0.8005, 0.6396, 0.7524], ["Dy", 0.1771, 0.2018, 0.5059], ["Dy", 0.6925, 0.6538, 0.6001], ["Zn", 0.1837, 0.5322, 0.2991], ["Dy", 0.4689, 0.7987, 0.6988], ["O", 0.2872, 0.7844, 0.6372], ["Dy", 0.1516, 0.4647, 0.6221], ["O", 0.5615, 0.9117, 0.3878], ["N", 0.4316, 0.0642, 0.1675], ["Zn", 0.3058, 0.9651, 0.1222], ["O", 0.6285, 0.4177, 0.7941], ["O", 0.1611, 0.9549, 0.7636], ["Zn", 0.7715, 0.228, 0.1044], ["Zn", 0.9435, 0.1618, 0.9448], ["Dy", 0.0704, 0.9853, 0.4068], ["O", 0.2927, 0.2646, 0.3742], ["N", 0.7347, 0.8532, 0.1786], ["Zn", 0.3856, 0.1505, 0.029], ["O", 0.517, 0.6497, 0.0074], ["O", 0.1345, 0.5735, 0.4604]]}, "run_times": ["r²SCAN and HSE06 on the channel's crystal in our DFT code (8 atoms): 44 s on 16 vCPUs (Intel Xeon).", "melt, quench and vibrations of the glass with PET-MAD, 6 runs (115 atoms): 954 to 3,146 s each on 4 vCPUs (AMD EPYC, Intel Xeon).", "r²SCAN relaxation of the glass in our DFT code, 6 runs (115 atoms): 404 to 1,862 s each on 16 vCPUs (Intel Xeon).", "levels of the glass in our DFT code, once with HSE06 and twice with dielectric-dependent PBE0, 6 runs (115 atoms): 347 to 795 s each on 16 vCPUs (AMD EPYC, Intel Xeon).", "melt and quench of the insulator on the channel with PET-MAD, 10 runs (249 atoms): 669 to 1,585 s each on 16 vCPUs (AMD EPYC, Intel Xeon).", "r²SCAN relaxation of the stack in our DFT code, 10 runs (249 atoms): 342 to 769 s each on 16 vCPUs (AMD EPYC, Intel Xeon)."]}